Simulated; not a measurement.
{"formula": "ZnMnO3", "space_group": "C2/m", "property": "relaxed structure and formation energy", "method": {"name": "r²SCAN+U (U = 1.7 eV on Mn)", "program": "dft", "known_error": "On oxides and halides with a U in our tests, it missed measured formation enthalpies by 0.03 eV per atom and volumes by 1% on average. Its competing phases and elements may have used any of our builds. Put on one zero, their energies agreed within 0.13 meV per atom in nine of ten, but about one magnetic run in fifty ended in another state."}, "notes": ["A learned potential took the relaxation's first steps, and DFT finished it. No distortion of lower symmetry was looked for, except any that an order of spins or orbitals brings, so the crystal may be unstable against one.", "The hull is built from a list of measured and predicted phases of these elements, in the same method. Most of those were relaxed by a learned potential and then loosely by DFT, which in a few left the potential's cell as it was.", "The energies of the metals with a U, and of O₂, F₂ and Cl₂, each have a shift that is fitted to measured formation enthalpies.", "A label such as O1 counts that element's sites, in the structure's order.", "The formation energy is relative to hcp Zn, Mn's fitted energy and O₂'s fitted energy.", "Its gap is called direct or indirect in the zone of the magnetic cell, which is twice as large as the crystal's primitive cell and folds its bands.", "In our tests on oxides, the gap in r²SCAN with a U missed measured ones by 0.5 eV on average, and was about as often too wide as too narrow.", "r²SCAN+U can choose the wrong magnetic order, or give one to a crystal that really has none."], "structure": {"cell": {"a": 4.831, "b": 8.931, "c": 4.918, "beta": 105.41}, "sites": [["Zn", "4g", 0, 0.1464, 0], ["Mn", "4h", 0, 0.3407, 0.5], ["O", "4i", 0.29, 0, 0.2765], ["O", "8j", 0.2439, 0.196, 0.7292]], "relaxed_in": "r²SCAN+U (U = 1.7 eV on Mn)", "before_relaxation": {"source": "a calculated one from the Alexandria database", "space_group": "C2/m", "cell": {"a": 4.925, "b": 9.137, "c": 4.998, "beta": 105.52}, "sites": [["Zn", "4g", 0, 0.1463, 0], ["Mn", "4h", 0, 0.3412, 0.5], ["O", "4i", 0.2891, 0, 0.2755], ["O", "8j", 0.2445, 0.1975, 0.7305]]}}, "values": {"formation_energy_eV_per_atom": -1.732, "energy_above_hull_meV_per_atom": 97, "band_gap_eV": 2.02, "gap_is_direct": false, "least_direct_gap_eV": 2.24, "density_g_per_cm3": 5.47, "volume_Å3_per_atom": 10.23, "magnetic_order": "antiferromagnetic", "kind_of_order_is_decided_in_this_method": true, "net_moment_μB_per_formula_unit": 0.0, "dimensions_of_bonding": 3, "is_polar": false, "nearest_neighbours_Å": {"Mn–O": 1.9, "Zn–O": 2.05}, "neighbours": {"Zn": "6 O (2 at 2.05, 2 at 2.10 and 2 at 2.12 Å) and 1 Zn at 2.61 Å [ZnO₆ octahedron, angles 78 to 104°]", "Mn": "6 O (2 at 1.90, 2 at 1.91 and 2 at 1.92 Å) [MnO₆ octahedron, angles 81 to 98°]", "O1": "2 Mn at 1.92 Å (96° apart) and 2 Zn at 2.12 Å", "O2": "2 Mn at 1.90 and 1.91 Å and 2 Zn at 2.05 and 2.10 Å"}, "shortest_distances_of_other_pairs_Å": {"Mn–Mn": 2.85, "Zn–Mn": 2.96}, "lowest_mixture_of_other_formulas": [{"formula": "Zn2Mn3O8", "space_group": "Pmn2_1", "share_of_atoms": 0.65, "formation_energy_eV_per_atom": -1.84, "structure_is_by_analogy": true}, {"formula": "Zn2MnO4", "space_group": "P4_322", "share_of_atoms": 0.35, "formation_energy_eV_per_atom": -1.81, "structure_is_by_analogy": true}], "energy_above_that_mixture_meV_per_atom": 97}, "notes_on_the_results": {"notes": ["Through its 6 O, Zn shares edges with 3 Zn and 4 Mn, and corners with 4 Mn. Through its 6 O, Mn shares edges with 4 Zn and 3 Mn, and corners with 4 Zn.", "Another structure of this formula, one from the Materials Project in space group R-3, lies 90 meV per atom below the crystal. That structure has a formation energy of −1.822 eV per atom and 9.8 Å³ per atom, and is listed with 10 atoms in its primitive cell. On its own mesh of k-points, that structure's gap is 2.1 eV in r²SCAN+U (a full calculation may find another magnetic order, and a gap that differs by about 1 eV).", "Occupations of the d shells' natural orbitals, out of 1 for each spin, with U = 1.7 eV on Mn: Mn, majority 0.99 × 3, 0.49 × 2 and minority 0.32 × 2, 0.14, 0.12, 0.11."]}, "run_times": {"relaxation_and_ground_state": ["The learned potential PET-OMat, first guess at the structure, which DFT may not use (10 atoms): 9 s on 4 vCPUs (Intel Xeon).", "r²SCAN+U single point, 12 runs: from 12 s (10 atoms, 96 k-points, light settings) to 27 s (20 atoms, 48 k-points, spin-polarised, light settings) on 4 vCPUs (Intel Xeon), summing to 4.0 min.", "r²SCAN+U single point, 7 runs (spin-polarised): from 4 s (20 atoms, 64 k-points, light settings) to 23 s (20 atoms, 256 k-points) on 16 vCPUs, summing to 88 s.", "r²SCAN+U relaxation, 2 runs (spin-polarised): 13 s (10 atoms, 96 k-points, 7 steps) and 15 s (20 atoms, 256 k-points, 6 steps) on 16 vCPUs.", "r²SCAN+U single point with band energies, 3 runs (20 atoms, 256 k-points, spin-polarised): from 22 s (bands at 121 k-points) to 34 s (bands at 67 k-points) on 16 vCPUs, summing to 79 s.", "Together these used 69 vCPU-minutes."]}}